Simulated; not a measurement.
{"formula": "Ba2Au4Ga3Sb", "space_group": "P-4m2", "property": "electric field gradients and quadrupole couplings", "method": {"name": "r²SCAN", "program": "dft", "known_error": "These runs use's own PAW data, which differ from the ground state's."}, "notes": ["The gradients are for atoms at rest. Vzz is the tensor's principal value of largest size. A coupling is the size of eQVzz/h, for the isotope's tabulated quadrupole moment Q (Stone, IAEA, INDC(NDS)-0833, 2021). A site's number counts its element's sites in the structure's order.", "Spin–orbit coupling is left out, which can move the gradients at and beside Au and Sb. In our tests it moved some heavy elements' by next to nothing, and Bi's in Bi₂Se₃ by over half."], "caution": "Some of these results are doubtful; see the notes after them.", "structure": {"cell": {"a": 4.774, "c": 10.483}, "sites": [["Ba", "2g", 0, 0.5, 0.2453], ["Au", "1a", 0, 0, 0], ["Au", "1b", 0.5, 0.5, 0], ["Au", "2g", 0, 0.5, 0.6428], ["Ga", "1c", 0.5, 0.5, 0.5], ["Ga", "2g", 0, 0.5, 0.8901], ["Sb", "1d", 0, 0, 0.5]], "relaxed_in": "r²SCAN", "starting_structure": "a calculated one from the Alexandria database"}, "values": {"sites": {"Ba": {"Vzz_1e21_V_per_m2": -2.23, "asymmetry": 0.82, "isotope": "137Ba", "quadrupole_coupling_size_MHz": 12.8, "highest_NQR_line_MHz": 7.06}, "Au1": {"Vzz_1e21_V_per_m2": 23.1, "asymmetry": 0.0, "Vzz_axis": "along c", "isotope": "197Au", "quadrupole_coupling_size_MHz": 305, "highest_NQR_line_MHz": 153}, "Au2": {"Vzz_1e21_V_per_m2": 23.9, "asymmetry": 0.0, "Vzz_axis": "along c", "isotope": "197Au", "quadrupole_coupling_size_MHz": 317, "highest_NQR_line_MHz": 158}, "Au3": {"Vzz_1e21_V_per_m2": 8.41, "asymmetry": 0.6, "Vzz_axis": "at right angles to c", "isotope": "197Au", "quadrupole_coupling_size_MHz": 111, "highest_NQR_line_MHz": 58.9}, "Ga1": {"Vzz_1e21_V_per_m2": -7.2, "asymmetry": 0.0, "isotope": "69Ga", "quadrupole_coupling_size_MHz": 29.8, "highest_NQR_line_MHz": 14.9}, "Ga2": {"Vzz_1e21_V_per_m2": -3.44, "asymmetry": 0.2, "isotope": "69Ga", "quadrupole_coupling_size_MHz": 14.2, "highest_NQR_line_MHz": 7.15}, "Sb": {"Vzz_1e21_V_per_m2": -13.2, "asymmetry": 0.0, "isotope": "121Sb", "quadrupole_coupling_size_MHz": 173, "highest_NQR_line_MHz": 52.0}}}, "ground_state": {"method": "r²SCAN", "program": "dft", "energy_above_hull_meV_per_atom": 63, "magnetic_order": "none"}, "notes_on_the_results": {"notes": ["By Löwdin's projections in the DFT code, Au1's d orbitals hold 9.62 electrons, and dxy + dx²−y² − (dxz + dyz)/2 − dz² is −0.03, with z along the axis of Vzz; Au2's d orbitals hold 9.62 electrons, and dxy + dx²−y² − (dxz + dyz)/2 − dz² is −0.03, with z along the axis of Vzz; Au3's d orbitals hold 9.61 electrons, and dxy + dx²−y² − (dxz + dyz)/2 − dz² is 0.00, with z along the axis of Vzz. These counts move charge from anions to cations, so they compare only between sites with like neighbours, and to about 0.03 electron. A positive imbalance makes Vzz more positive, but uneven p orbitals, which aren't counted, often outweigh it.", "The gradient at Au1, Au2 and Au3 is less sure than the known error says. Those of linear gold(I) were 11 to 38% too small, and those of square-planar gold(III) up to 1.9 mm/s off, most of all where the measured one is near zero.", "At Ba, Ga1, Ga2 and Sb, a coarser mesh of k-points may change the gradient by up to a quarter, or by 0.04 × 10²¹ V/m² where it is small.", "Where the asymmetry is near 1, Vzz's sign and axis say little."]}, "run_times": {"this_property": ["r²SCAN single point with electric field gradients (10 atoms, 1,620 k-points): 5.2 min on 4 vCPUs (Intel Xeon).", "r²SCAN single point with electric field gradients on a coarser k-mesh as a check (10 atoms, 768 k-points): 42 s on 4 vCPUs (Intel Xeon).", "r²SCAN single point (10 atoms, 384 k-points): 47 s on 4 vCPUs (AMD EPYC).", "Together these used 27 vCPU-minutes."]}}